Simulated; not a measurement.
{"formula": "TmWC2", "space_group": "Pnma", "property": "electric field gradients and quadrupole couplings", "method": {"name": "r²SCAN", "program": "our DFT code", "known_error": "In our tests on 74 crystals, 83 quadrupole couplings of various elements lay typically 10% from the measured ones, and within 25% four times in five, though small ones can be far off."}, "notes": ["The gradients are for atoms at rest. Vzz is the tensor's principal value of largest size. A site's number counts its element's sites in the structure's order.", "Spin–orbit coupling is left out, which can move the gradients at and beside W. In our tests it moved some heavy elements' by next to nothing, and Bi's in Bi₂Se₃ by over half.", "We haven't compared a gradient at W with measurement, so the known error doesn't cover it.", "In our tests on five metals of lanthanides with 4f in the core, each relaxed in both codes, our DFT code's and VASP's gradients at atoms other than the lanthanide and Pt differed by up to a quarter, and small ones and their asymmetries by more.", "The remaining notes are on the crystal's structure and ground state.", "Tm is calculated as trivalent, with its 4f electrons held in the core, so their moment and levels are left out. Its PAW file is pslibrary's, regenerated with an added f projector that was set by agreement with VASP.", "The ground state's values with spin–orbit coupling are our DFT code's without it, plus the changes that VASP finds in r²SCAN, since our DFT code can't add it with our PAW files that hold 4f electrons in the core."], "caution": "Some of these results are doubtful; see the notes after them.", "values": {"sites": {"Tm": {"Vzz_1e21_V_per_m2": null}, "W": {"Vzz_1e21_V_per_m2": 20.8, "asymmetry": 0.37}, "C1": {"Vzz_1e21_V_per_m2": -2.04, "asymmetry": 0.03, "Vzz_axis": "towards a neighbouring W"}, "C2": {"Vzz_1e21_V_per_m2": 1.05, "asymmetry": 0.42, "Vzz_axis": "at 67° to its shortest bond (to W)"}}}, "structure": {"cell": {"a": 5.663, "b": 3.321, "c": 10.703}, "sites": [["Tm", "4c", 0.0866, 0.25, 0.1372], ["W", "4c", 0.4004, 0.25, 0.8892], ["C", "4c", 0.1583, 0.25, 0.753], ["C", "4c", 0.2281, 0.25, 0.4857]], "relaxed_in": "r²SCAN", "starting_structure": "a calculated one from the Materials Project"}, "ground_state": {"method": "r²SCAN", "program": "our DFT code", "energy_above_hull_meV_per_atom": 0, "magnetic_order_without_4f_moments": "none"}, "notes_on_the_results": {"notes": ["In 10²¹ V/m², Vzz comes out as −2.31 (asymmetry 0.44) at Tm. That isn't given as a value, since the 4f electrons are frozen as a round shell, which leaves out their own gradient.", "By Löwdin's projections, C1's p orbital along the axis of Vzz holds 1.19 electrons, and the two across it 1.08 each on average; C2's p orbital along the axis of Vzz holds 1.08 electrons, and the two across it 1.17 each on average. These counts move charge from anions to cations, so they compare only between sites with like neighbours, and to about 0.03 electron. In our tests an imbalance of under 0.2 electron followed the gradient poorly.", "At W, a coarser mesh of k-points may change the gradient by up to a quarter, or by 0.04 × 10²¹ V/m² where it is small."]}, "run_times": {"this_property": ["Our DFT code, r²SCAN single point with electric field gradients, 2 runs (16 atoms): 9 s (462 k-points) and 20 s (896 k-points) on 16 vCPUs (AMD EPYC).", "Our DFT code, r²SCAN single point (16 atoms, 462 k-points): 15 s on 16 vCPUs (AMD EPYC).", "Together these used 12 vCPU-minutes."]}}